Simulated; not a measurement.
{"formula": "Mg4Rh2GaAl", "space_group": "P-6m2", "property": "optical response and colour of a metal", "method": {"name": "r²SCAN", "program": "dft", "known_error": "In our tests on 21 metals, its reflectance near 633 nm missed the measured one by 4 percentage points in the median, but by 19 to 28 in copper, TiN and AuAl₂, and in an earlier test by 38 in VN."}, "notes": ["The spectrum is that of independent particles, without local fields or spin–orbit coupling. The free electrons' damping isn't calculated, but taken as 0.1 eV. The transitions between bands are smeared by 0.1 eV, and their lifetimes, which would smooth peaks and dips, are left out.", "A reflectance is a flat surface's at normal incidence, and the colour is that of its mirror reflection in daylight. They and ε are means over polarisations. The film is free-standing and has that mean ε, and the sunlight is AM1.5G. The sphere is far smaller than the wavelength, and a value for a range is a mean over photon energy. The dip is the lowest clear local minimum from 390 to 750 nm, and its place is only rough.", "The lowest plasmon is taken as the first energy at which ε₁ rises through zero with an ε₂ under 2, or under 5 if that zero is sharp. The strongest peak of energy loss can lie far higher. Over 8 eV ε₁ often grazes zero, so the plasmon can be many eV wide, and another zero could have counted. Its energy hasn't been tested against measurement."], "structure": {"cell": {"a": 4.323, "c": 8.643}, "sites": [["Mg", "2g", 0, 0, 0.3318], ["Mg", "2h", "1/3", "2/3", 0.1676], ["Rh", "1a", 0, 0, 0], ["Rh", "1d", "1/3", "2/3", 0.5], ["Ga", "1e", "2/3", "1/3", 0], ["Al", "1f", "2/3", "1/3", 0.5]], "relaxed_in": "r²SCAN", "starting_structure": "a calculated one from the Open Quantum Materials Database"}, "values": {"unscreened_plasma_energy_of_free_electrons_eV": 5.65, "least_unscreened_plasma_energy_over_polarisations_eV": 4.2, "polarisation_of_plasmon_and_onset": "across c", "lowest_plasmon_eV": 14.25, "interband_onset_eV": null, "reflectance_percent": {"450 nm": 55, "550 nm": 55, "633 nm": 51, "650 nm": 52}, "permittivity_at_633_nm": {"ε1": -0.86, "ε2": 12}, "dip_in_reflectance": {"wavelength_nm": 610, "reflectance_percent": 51}, "interband_ε2": {"0.5 eV": 39, "0.75 eV": 22, "1 eV": 19, "1.25 eV": 15, "1.5 eV": 11, "2 eV": 12, "3 eV": 6.9, "5 eV": 5.4}, "plasmonic_quality_−ε1/ε2_at_633_nm": 0.07, "colour_CIELAB": {"L*": 79, "a*": -4, "b*": -2, "C*": 4}, "sunlight_absorbed_by_an_opaque_piece_percent": 37, "daylight_through_a_10_nm_film_percent": 29, "width_of_hyperbolic_range_eV": 0.03, "absorption_of_a_small_sphere_in_water_um2_per_um3": {"400 to 700 nm": 22, "700 to 1350 nm": 7.4}, "mean_interband_ε2_from_800_to_2500_nm": 19}, "ground_state": {"method": "r²SCAN", "program": "dft", "energy_above_hull_meV_per_atom": 62, "magnetic_order": "none"}, "notes_on_the_results": {"notes": ["The free electrons' plasma energy is 5.65 eV (6.3 across c and 4.2 along c). The plasmon is given for light polarised across c, where the crystal conducts best. That polarisation's ε₁ first rises through zero at 3.56 eV, but with an ε₂ of 5.4 that is too damped to count as a plasmon. The lowest zero that is sharp, or has little loss, is the plasmon at 14.25 eV. By axis, the lowest plasmons are: none under 8 eV (a zero at 3.56 eV is too damped) across c and 1.47 eV along c.", "Up to 8 eV, the mean ε₂ of the transitions between bands has local peaks of 16 at 2.2 eV and 9.3 at 4.0 eV. For light polarised across c, the ε₂ of the transitions between bands is already over 1 at 0.3 eV, the lowest energy that is looked at, so no onset is given. A clear window, in which it stays under 1 just above the plasmon, is looked for only where the plasmon lies under 5 eV.", "At 633 nm, by axis, ε is −5.8 + 12i across c and 9.0 + 12i along c. Depending on the polarisation, it reflects 57% across c and 39% along c, a contrast of 18 points.", "Between 0.5 and 5 eV, a small sphere of it in water absorbs with its most prominent peak at 3.40 eV, where its cross-section for each volume is 57 μm² per μm³ and ε is −2.1 + 4.9i for the polarisation that absorbs most. By 5 eV that cross-section has risen further, to 91. The sphere's plasmon needs ε₁ near −3.5 and a small ε₂.", "From 1.47 eV to 2.45 eV, ε₁ is negative for one polarisation and positive for another, and that is the widest of several such stretches. But to count as hyperbolic it has to be larger in size than ε₂ in both, and no such range is 0.05 eV wide. Within that stretch it comes nearest at 1.71 eV, where ε is −12 + 12i across c and 6.7 + 6.6i along c."]}, "run_times": {"this_property": ["r²SCAN single point with independent-particle optics (8 atoms, 500 k-points, 99 bands, k·p interpolation between the k-points): 60 s on 4 vCPUs (AMD EPYC)."]}}